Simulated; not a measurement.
{"formula": "Sn", "space_group": "Pm-3n", "property": "elastic stiffness", "method": {"name": "r²SCAN, from the stresses under strains of about 1% with the atoms relaxed, at 0 K", "program": "dft", "known_error": "In our tests of r²SCAN on semiconductors and insulators without moments, the bulk modulus was typically 6% from the measured one (167 crystals), and the shear modulus 4%, mostly too high (57)."}, "notes": ["The constants are the independent ones, in Voigt's notation.", "The first three moduli are a polycrystal's, as Hill's means of Reuss's and Voigt's bounds, and they give the sound speeds and the Debye temperature. The hydrostatic bulk modulus is a single crystal's, in the limit of zero pressure. The minimum conductivity is Cahill's estimate of what vibrations alone would carry in the same solid fully disordered, at high temperature, and isn't the crystal's.", "An elastically stable crystal can still have unstable vibrations.", "The values leave out spin–orbit coupling."], "caution": "The crystal's structure or ground state is in some doubt; see the notes after the results.", "values": {"bulk_modulus_GPa": 37.3, "shear_modulus_GPa": 21.1, "young_modulus_GPa": 53.3, "poisson_ratio": 0.26, "elastically_stable": true, "elastic_constants_GPa": {"C11": 64.7, "C12": 23.6, "C44": 21.5}, "density_g_per_cm3": 4.95, "hydrostatic_bulk_modulus_GPa": 37.3, "bulk_modulus_bounds_GPa": [37.3, 37.3], "shear_modulus_bounds_GPa": [21.1, 21.1], "universal_anisotropy_index": 0.0, "bulk_over_shear_modulus": 1.77, "young_moduli_along_x_y_z_GPa": [52.1, 52.1, 52.1], "linear_compressibilities_along_x_y_z_per_TPa": [8.94, 8.94, 8.94], "longitudinal_sound_speed_km_per_s": 3.63, "transverse_sound_speed_km_per_s": 2.06, "mean_sound_speed_km_per_s": 2.3, "debye_temperature_K": 200, "minimum_lattice_thermal_conductivity_W_per_m_K": 0.37}, "measured": ["Measured on Sn (I41/amd): Debye temperature 200 K (calorimetric, limit T to 0 K).", "Measured on Sn (phase not stated): Debye temperature 195 K (calorimetric, low-temperature limit).", "Measured on Sn (phase not stated): Debye temperature 195 K (0 K, calorimetric, low-temperature limit).", "Measured on Sn (I41/amd): Poisson's ratio 0.33 (293 K, annealed).", "Measured on Sn (I41/amd): Poisson's ratio 0.34 (298 K).", "Measured on Sn (tetragonal, I41/amd): Poisson's ratio 0.33 (298 K).", "Measured on Sn (I41/amd): Young's modulus 54.3 GPa (polycrystal, 291 K, cast, static or longitudinal vibrations).", "Measured on Sn (β, I41/amd): Young's modulus 50 GPa (298 K).", "Measured on Sn (tetragonal (white tin), I41/amd): Young's modulus 53 GPa.", "Measured on Sn (β, I41/amd): bulk modulus 58.2 GPa (293 K).", "Measured on Sn (I41/amd): bulk modulus 58.2 GPa (cast).", "Measured on Sn (white (β), I41/amd): density 7.28 g/cm³ (298 K).", "Measured on Sn (white, I41/amd): density 7298 kg/m³ (293 K).", "Measured on Sn (body-centred tetragonal, I41/amd): density 7.28 g/cm³.", "Measured on Sn (I41/amd): longitudinal speed of sound 3320 m/s (298 K, rolled).", "Measured on Sn (phase not stated): longitudinal speed of sound 3.32 km/s (plate (bulk) velocity).", "Measured on Sn (I41/amd): longitudinal speed of sound 3.32 km/s (298 K, rolled).", "Measured on Sn (I41/amd): shear modulus 18.4 GPa (cast).", "Measured on Sn (β, I41/amd): shear modulus 18 GPa.", "Measured on Sn (body-centred tetragonal, I41/amd): shear modulus 19 GPa.", "Measured on Sn (I41/amd): transverse speed of sound 1.67 km/s (293 K, isotropic solid).", "Measured on Sn (I41/amd): transverse speed of sound 1740 m/s.", "Measured on Sn (I41/amd): transverse speed of sound 1.67 km/s (298 K)."], "structure": {"cell": {"a": 12.233}, "sites": [["Sn", "6c", 0.25, 0, 0.5], ["Sn", "16i", 0.1835, 0.1835, 0.1835], ["Sn", "24k", 0, 0.3082, 0.1169]], "relaxed_in": "r²SCAN", "starting_structure": "a calculated one from the Alexandria database"}, "ground_state": {"method": "r²SCAN", "program": "dft", "energy_above_hull_meV_per_atom": 44, "magnetic_order": "none"}, "notes_on_the_results": {"notes": ["The remaining notes are on the crystal's structure and ground state.", "Another structure of this formula, a measured one (COD 9008568) in space group Fd-3m, lies 44 meV per atom below the crystal.", "At its size, the gap in r²SCAN is typically 20 to 40% too narrow, by our tests, and can be under half the real one."]}, "run_times": {"this_property": ["r²SCAN relaxation in a fixed cell for the elastic constants, 3 runs (46 atoms, 3×3×3 k-mesh): from 9 s (1 step) to 2.5 min (3 steps) on 16 vCPUs, summing to 4.4 min."]}}